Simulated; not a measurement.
{"formula": "CuV2O6", "space_group": "C2/m", "property": "vacancy", "of": {"defect": "Cu vacancy", "charge": 0}, "method": {"name": "r²SCAN supercell, relaxed in a fixed cell", "program": "dft", "known_error": "In 25 pure metals the vacancy's energy was 0.3 eV from the measured one on average and up to 1.1 eV off, and five vacancies other than O's in compounds with a gap were 0.2 to 1.1 eV too low; no alloy or metallic compound was checked, and of magnetic compounds only two oxides, whose O vacancies were 0.3 and 0.9 eV too high."}, "notes": ["It is in an antiferromagnetic supercell of 108 atoms that repeats every 10.5 Å.", "In the compound the chemical potential of Cu is at most its element's, and wherever it is lower, the vacancy costs less by as much.", "Only the neutral defect was calculated, though in a crystal with a gap a charged one may cost less.", "The remaining notes are on the crystal's structure and ground state.", "r²SCAN can choose the wrong magnetic order, or give one to a crystal that really has none."], "caution": "Some of these results are doubtful; see the notes after them.", "values": {"formation_energy_with_its_atom_put_in_its_element_eV": 4.08, "the_same_with_no_atom_moved_eV": 5.26, "element_as": "fcc Cu (space group Fm-3m)", "change_of_net_moment_muB": 0.9}, "structure": {"cell": {"a": 9.199, "b": 3.502, "c": 6.507, "beta": 109.02}, "sites": [["Cu", "2a", 0, 0, 0], ["V", "4i", 0.1986, 0, 0.6646], ["O", "4i", 0.0372, 0, 0.7337], ["O", "4i", 0.3033, 0, 0.4278], ["O", "4i", 0.3464, 0, 0.892]], "relaxed_in": "r²SCAN", "starting_structure": "a calculated one from the Open Quantum Materials Database"}, "ground_state": {"method": "r²SCAN", "program": "dft", "energy_above_hull_meV_per_atom": 8, "magnetic_order": "antiferromagnetic"}, "notes_on_the_results": {"notes": ["Relaxing moves the nearest atoms: 6 O by 0.09 to 0.28 Å outwards.", "The crystal's gap in r²SCAN is 1.22 eV, and the vacancy leaves 2.0 holes in the valence band or near it. Further empty levels lie down to about 0.3 eV under the conduction band. Electrons or holes crowd the band of so small a cell, and an estimate of that, 0.03 eV, has been taken off the energy.", "Many real oxides, nitrides and halides trap a hole on one or two anions beside a cation's vacancy, and a functional without exact exchange tends to spread it. So such a vacancy's empty levels may lie much deeper in the gap, and nothing here shows that it is a shallow acceptor.", "A learned potential (PET-OMat) finds the crystal itself ready to distort, which may be its own error, so DFT started from the undistorted crystal. There was no general search for other minima, and one may be lower. Four further starting structures for DFT had a new bond between two of the vacancy's anions. Those gave no clearly lower form. Also relaxed: the same site from a starting structure with bonded anions, 0.16 eV higher (its largest move is O's 1.25 Å and its shortest new contact is O–O at 1.38 Å); the same site from a starting structure with bonded anions, 0.44 eV higher (its largest move is O's 1.13 Å and its shortest new contact is O–O at 1.40 Å); the same site from a starting structure with bonded anions, 1.53 eV higher (its largest move is O's 1.24 Å and its shortest new contact is O–O at 1.35 Å); the same site from a starting structure with bonded anions, 1.77 eV higher.", "The remaining notes are on the crystal's structure and ground state.", "The crystal lies 8 meV per atom above another structure of this formula, one from the Materials Project in space group P-1.", "Without a U, the gap in r²SCAN of a compound with moments on an open d shell can be several times too narrow."]}, "run_times": {"this_property": ["The learned potential PET-OMat, relaxations of a supercell with a vacancy (107 atoms, 1 defect position): 2.4 min on 16 vCPUs (AMD EPYC).", "r²SCAN relaxation in a fixed cell, 6 runs (6 k-points, spin-polarised): from 45 s (108 atoms, 6 steps) to 4.2 min (107 atoms, 12 steps) on 16 vCPUs, summing to 13 min.", "r²SCAN single point, 5 runs (spin-polarised): from 11 s (18 atoms, 90 k-points) to 2.8 min (107 atoms, 15 k-points) on 16 vCPUs, summing to 5.9 min.", "r²SCAN single point (18 atoms, 36 k-points, spin-polarised): 16 s on 4 vCPUs (AMD EPYC).", "Together these used 5.8 vCPU-hours.", "Its runs, timed or not, include those on the perfect crystal, but not any shared ones behind its element's energy."]}}